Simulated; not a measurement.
{"formula": "VCoRhGa", "space_group": "F-43m", "property": "optical response and colour of a metal", "method": {"name": "r²SCAN", "program": "dft", "known_error": "In our tests on 21 metals, its reflectance near 633 nm missed the measured one by 4 percentage points in the median, but by 19 to 28 in copper, TiN and AuAl₂, and in an earlier test by 38 in VN."}, "notes": ["The spectrum is that of independent particles, without local fields or spin–orbit coupling. The free electrons' damping isn't calculated, but taken as 0.1 eV. The transitions between bands are smeared by 0.1 eV, and their lifetimes, which would smooth peaks and dips, are left out.", "A reflectance is a flat surface's at normal incidence, and the colour is that of its mirror reflection in daylight. They and ε are means over polarisations. The film is free-standing and has that mean ε, and the sunlight is AM1.5G. The sphere is far smaller than the wavelength, and a value for a range is a mean over photon energy. The dip is the lowest clear local minimum from 390 to 750 nm, and its place is only rough.", "These are the figures of the magnetic order that is given, and can change much with that order. The plasma energy and colour can be far off if the moments are false.", "The remaining notes are on the crystal's structure and ground state.", "r²SCAN puts the magnetic metals Cr, Fe and Co too low in energy beside many of their compounds, so one that has been made can seem unstable, most of all where that element is among its competing phases.", "r²SCAN can give a metal moments that are too large, or that the real one lacks, and can choose the wrong order."], "caution": "Some of these results are doubtful; see the notes after them.", "structure": {"cell": {"a": 5.903}, "sites": [["V", "4a", 0, 0, 0], ["Co", "4c", 0.25, 0.25, 0.25], ["Rh", "4d", 0.75, 0.75, 0.75], ["Ga", "4b", 0.5, 0.5, 0.5]], "relaxed_in": "r²SCAN", "starting_structure": "a calculated one from the Open Quantum Materials Database"}, "values": {"unscreened_plasma_energy_of_free_electrons_eV": null, "lowest_plasmon_eV": null, "interband_onset_eV": 0.44, "reflectance_percent": {"450 nm": 59, "550 nm": 61, "633 nm": 53, "650 nm": 52}, "permittivity_at_633_nm": {"ε1": 30, "ε2": 22}, "dip_in_reflectance": {"wavelength_nm": 440, "reflectance_percent": 58}, "interband_ε2": {"0.5 eV": 3.6, "0.75 eV": 31, "1 eV": 45, "1.25 eV": 27, "1.5 eV": 16, "2 eV": 25, "3 eV": 28, "5 eV": 10}, "colour_CIELAB": {"L*": 82, "a*": -5, "b*": 0, "C*": 5}, "sunlight_absorbed_by_an_opaque_piece_percent": 44, "daylight_through_a_10_nm_film_percent": 10, "absorption_of_a_small_sphere_in_water_um2_per_um3": {"400 to 700 nm": 6.8, "700 to 1350 nm": 3.1}, "mean_interband_ε2_from_800_to_2500_nm": 28}, "ground_state": {"method": "r²SCAN", "program": "dft", "energy_above_hull_meV_per_atom": 12, "magnetic_order": "ferromagnetic"}, "notes_on_the_results": {"notes": ["In this method it is a semimetal, whose few free carriers depend on how the Fermi level is smeared. Their plasma energy comes out about 0.9 eV, which is too rough to count as a value, and the plasmon gets none either.", "Up to 8 eV, the mean ε₂ of the transitions between bands has local peaks of 50 at 0.9 eV and 43 at 2.4 eV. It first reaches 1 at 0.44 eV.", "Between 0.5 and 5 eV, a small sphere of it in water absorbs with its most prominent peak at 1.34 eV, where its cross-section for each volume is 4.4 μm² per μm³ and ε is 12 + 21i. By 5 eV that cross-section has risen further, to 54. The sphere's plasmon needs ε₁ near −3.5 and a small ε₂."]}, "run_times": {"this_property": ["r²SCAN single point with independent-particle optics (4 atoms, 16×16×16 k-mesh, 64 bands, k·p interpolation between the k-points, spin-polarised): 1.9 min on 4 vCPUs (Intel Xeon)."]}}